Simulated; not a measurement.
{"formula": "SnGeTe2", "space_group": "R3m", "property": "point defect", "of": {"defect": "interstitial H"}, "method": {"name": "r²SCAN+rVV10 supercell at one k-point, searched from several starting structures in PBEsol, corrected for its size, and set against HSE06's band edges", "program": "VASP 6.6.1, with our DFT code for the band edges and the permittivity, and pydefect 0.10.1 for the correction", "known_error": "Hydrogen's levels were 0.07 eV from measured ones on average in eight semiconductors; formation energies were 0.5 eV off for Schottky and Frenkel pairs, nearly all in halides, and a like calculation of neutral oxygen vacancies was 0.8 eV off."}, "notes": ["Charges from +1 to −1 were calculated, in a supercell of 48 atoms whose images lie 12.0 Å apart. There, at one mean-value k-point, away from Γ, VASP relaxed twelve defect structures with PBEsol, and then, with r²SCAN+rVV10, the best at each charge that the defect held. A relaxation stops, often at its first step in the second functional, once it is predicted to gain under 4 meV more in the first or 8 meV in the second, and that gain is counted. One that runs out of steps may have up to 50 meV left. The size correction (after Kumagai and Oba) uses a static permittivity of 23 to 30 by axis.", "H₂ is taken as no richer than at 1000 K and 1 bar, and all else is at 0 K.", "Only its likeliest places were calculated, so a lower one may have been missed. Only the nearest neighbours are listed, so longer bonds may be left out.", "The remaining notes are on the crystal's structure and ground state.", "With spin–orbit coupling a gap in r²SCAN+rVV10 is usually too narrow, so it needn't be nearer the real one than the gap without."], "caution": "The crystal's structure or ground state is in some doubt; see the notes after the results.", "values": {"host_band_gap_eV": 0.28, "stable_charges": [0, -1], "transition_levels": [{"charges": "0/-1", "above_valence_band_eV": 0.01, "below_conduction_band_eV": 0.27, "kind": "shallow acceptor"}], "formation_energy_with_fermi_level_at_valence_band_top_eV": {"+1": 1.42, "0": 0.91, "-1": 0.91}, "formation_energy_with_fermi_level_in_mid_gap_eV": 0.77, "growth_for_these_energies": {"favours_the_defect": "most", "chemical_potentials_from_elements_at_0_K_eV": {"H": -0.71}, "in_equilibrium_with": ["H₂ gas at 1000 K and 1 bar"]}}, "structure": {"cell": {"a": 4.184, "c": 24.708}, "sites": [["Sn", "3a", 0, 0, 0], ["Ge", "3a", 0, 0, 0.1752], ["Te", "3a", 0, 0, 0.5974], ["Te", "3a", 0, 0, 0.7841]], "relaxed_in": "r²SCAN+rVV10", "starting_structure": "a calculated one from the Alexandria database"}, "ground_state": {"method": "r²SCAN+rVV10", "program": "our DFT code", "energy_above_hull_meV_per_atom": 63, "magnetic_order": "none"}, "notes_on_the_results": {"notes": ["Aligned by the mean electrostatic potential, HSE06's valence-band top lies 0.06 eV below r²SCAN+rVV10's, and its conduction-band bottom 0.09 eV above r²SCAN+rVV10's, whose gap is 0.13 eV with the supercell's settings. Spin–orbit coupling is left out, and may narrow that gap by up to a few tenths of an eV. Unless it is said below, a deep level stays put while those edges move, so its depth changes by that edge's shift.", "The level (0/−1) is shallow: no deeper state of its hole was found by a search that began in PBEsol, and a hydrogen-like model with a calculated band mass of 0.4 free-electron masses binds it by under 0.01 eV. No positive state was found to be stable in the gap (though the crossing (+1/−1) lies only 0.25 eV inside the valence band).", "At a charge of −1, it has 3 Sn at 2.10 to 2.36 Å.", "At a charge of +1 it or the atoms near it can rearrange, but the best such structure that was found misses being stable by 0.52 eV where it comes nearest: it has 1 Ge at 1.55 Å.", "The remaining notes are on the crystal's structure and ground state.", "Another structure of this formula, one from Alexandria in space group R-3m, lies 27 meV per atom below the crystal.", "In r²SCAN+rVV10, a gap as narrow as this crystal's is often half the real one, or less."]}, "run_times": {"this_property": ["Our DFT code, r²SCAN single point, 2 runs (4 atoms): 3 s (100 k-points) and 6 s (392 k-points) on 4 vCPUs (AMD EPYC).", "Our DFT code, r²SCAN single point with band energies, 6 runs (4 atoms): from 4 s (242 k-points, bands at 9 k-points) to 9 s (242 k-points, bands at 151 k-points) on 4 vCPUs (AMD EPYC), summing to 40 s.", "Our DFT code, HSE06 single point with band energies (4 atoms, 196 k-points, bands at 7 k-points): 1.7 min on 16 vCPUs (AMD EPYC).", "Our DFT code, r²SCAN DFPT Γ-point phonons, permittivity and Born charges with their ground state (4 atoms, 242 k-points, 1,024-point k-mesh for the density and further k-points of its own for the field's response): 35 s on 16 vCPUs (AMD EPYC).", "pydefect, finite-size charge corrections, 12 runs: 2 to 3 s each on 4 vCPUs, summing to 29 s.", "Its runs, timed or not, include those on the perfect crystal, and any on an element, but not those behind its hull of competing phases."]}}